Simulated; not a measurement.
{"formula": "SrMgZn2Ga", "space_group": "I4mm", "property": "relaxed structure and formation energy", "method": {"name": "r²SCAN", "program": "dft", "known_error": "On alloys and other crystals with few anions or none in our tests, it missed measured formation enthalpies by 0.05 eV per atom and volumes by 1.5% on average. Its competing phases and elements may have used any of our builds. Put on one zero, their energies agreed within 0.13 meV per atom in nine of ten, but about one magnetic run in fifty ended in another state."}, "notes": ["A learned potential took the relaxation's first steps, and DFT finished it. No distortion of lower symmetry was looked for, except any that an order of spins or orbitals brings, so the crystal may be unstable against one.", "The hull is built from a list of measured and predicted phases of these elements, in the same method. Most of those were relaxed by a learned potential and then loosely by DFT, which in a few left the potential's cell as it was.", "The states at the Fermi level are averaged over about 0.1 eV.", "Our list of phases has no other structure of this formula, so none was compared."], "values": {"formation_energy_eV_per_atom": -0.225, "energy_above_hull_meV_per_atom": 101, "cohesive_energy_eV_per_atom": 2.08, "band_gap_eV": 0.0, "states_at_fermi_level_per_eV_per_atom": 0.44, "unenhanced_sommerfeld_coefficient_mJ_per_K2_per_mol_of_atoms": 1.04, "density_g_per_cm3": 4.68, "volume_Å3_per_atom": 22.18, "magnetic_order": "none", "dimensions_of_bonding": 3, "is_polar": true, "nearest_neighbours_Å": {"Zn–Ga": 2.56, "Mg–Zn": 2.72, "Sr–Zn": 3.42}, "neighbours": {"Sr": "8 Zn (4 at 3.42 and 4 at 3.70 Å), 4 Ga at 3.44 Å and 4 Mg at 3.46 Å", "Mg": "4 Zn at 2.72 Å, 1 Ga at 2.74 Å and 4 Sr at 3.46 Å", "Zn": "2 Ga at 2.56 Å, 2 Mg at 2.72 Å, 4 Zn at 3.16 Å and 4 Sr (2 at 3.42 and 2 at 3.70 Å) [distorted cuboctahedron]", "Ga": "4 Zn at 2.56 Å, 1 Mg at 2.74 Å and 4 Sr at 3.44 Å"}, "lowest_mixture_of_other_formulas": [{"formula": "SrMgZn5", "space_group": "Pnma", "share_of_atoms": 0.56, "formation_energy_eV_per_atom": -0.232, "structure_is_by_analogy": true}, {"formula": "SrMg2Ga2", "space_group": "I4/mmm", "share_of_atoms": 0.2, "formation_energy_eV_per_atom": -0.39, "structure_is_from": "OQMD"}, {"formula": "SrGa2", "space_group": "P6/mmm", "share_of_atoms": 0.12, "formation_energy_eV_per_atom": -0.602, "structure_is_from": "the Materials Project"}, {"formula": "SrMgGa", "space_group": "P4/nmm", "share_of_atoms": 0.12, "formation_energy_eV_per_atom": -0.382, "structure_is_from": "Alexandria"}], "energy_above_that_mixture_meV_per_atom": 101}, "structure": {"cell": {"a": 4.476, "c": 11.07}, "sites": [["Sr", "2a", 0, 0, 0], ["Mg", "2a", 0, 0, 0.3728], ["Zn", "4b", 0, 0.5, 0.2334], ["Ga", "2a", 0, 0, 0.6208]], "relaxed_in": "r²SCAN", "before_relaxation": {"source": "a calculated one from the Open Quantum Materials Database", "space_group": "I4mm", "cell": {"a": 4.45, "c": 11.332}, "sites": [["Sr", "2a", 0, 0, 0], ["Mg", "2a", 0, 0, 0.3747], ["Zn", "4b", 0, 0.5, 0.2341], ["Ga", "2a", 0, 0, 0.6171]]}}, "notes_on_the_results": {"notes": ["The formation energy is relative to fcc Sr (ferromagnetic in r²SCAN, unlike the real metal; the moments lower that metal by about 8 meV per Sr atom), hcp Mg, hcp Zn and α-Ga.", "No lower state came from starting with parallel spins."]}, "run_times": {"relaxation_and_ground_state": ["The learned potential PET-MAD, first guess at the structure, which DFT may not use (5 atoms): 16 s on 4 vCPUs (AMD EPYC).", "r²SCAN single point, 5 runs (5 atoms): from 6 s (288 k-points, spin-polarised, light settings) to 21 s (864 k-points) on 4 vCPUs (AMD EPYC), summing to 71 s.", "r²SCAN relaxation (5 atoms, 400 k-points, 5 steps): 16 s on 4 vCPUs (Intel Xeon).", "r²SCAN relaxation (5 atoms, 864 k-points, 5 steps): 6 s on 16 vCPUs (AMD EPYC).", "r²SCAN single point with band energies (5 atoms, 400 k-points, bands at 184 k-points): 24 s on 4 vCPUs (Intel Xeon).", "Together these used 10 vCPU-minutes."]}}